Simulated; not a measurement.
{"formula": "Sc2IrSi2", "space_group": "C2/m", "property": "plasma frequency and Fermi velocity", "method": {"name": "r²SCAN", "program": "The DFT code and BoltzTraP2 26.3.1", "known_error": "In our tests on 28 metals, its plasma frequencies missed the measured ones by 13% in the median and were mostly too high, most of all in the magnets Fe and FeSn, at 1.7 and 2.6 times the measured."}, "notes": ["BoltzTraP2 interpolated the bands from 907 irreducible k-points. The sums over the Fermi surface are at 300 K, without spin–orbit coupling. The plasma frequency is Drude's, unscreened. All electrons are taken to have one mean free path λ, which isn't calculated. Correlations that make electrons heavier are left out."], "caution": "The crystal's structure or ground state is in some doubt; see the notes after the results.", "structure": {"cell": {"a": 10.103, "b": 4.048, "c": 9.489, "beta": 118.55}, "sites": [["Sc", "4i", 0.0057, 0, 0.1781], ["Sc", "4i", 0.1817, 0, 0.6075], ["Ir", "4i", 0.2742, 0, 0.1296], ["Si", "4i", 0.3631, 0, 0.9316], ["Si", "4i", 0.4829, 0, 0.621]], "relaxed_in": "r²SCAN", "starting_structure": "a calculated one, made by putting other elements into a structure from the Materials Project or the Crystallography Open Database and relaxing it with the learned potential PET-OMat"}, "values": {"plasma_frequency_eV": 2.64, "rms_fermi_velocity_1e5_m_per_s": 2.97, "resistivity_times_mean_free_path_1e-16_ohm_m2": 22.3, "lowest_plasma_frequency_eV": 2.16, "highest_plasma_frequency_eV": 2.89, "resistivity_times_mean_free_path_along_best_axis_1e-16_ohm_m2": 18.8, "resistivity_times_mean_free_path_along_worst_axis_1e-16_ohm_m2": 31.5}, "ground_state": {"method": "r²SCAN", "program": "dft", "energy_above_hull_meV_per_atom": 42, "magnetic_order": "none"}, "notes_on_the_results": {"notes": ["The plasma frequency is 2.89 eV along b, 2.80 at 3° from a and 2.16 at 3° from the normal to the ab plane, with a root mean square of 2.64. On their own k-mesh, these sums have 0.51 states per eV and atom at the Fermi level.", "The resistivity times λ is 18.8 × 10⁻¹⁶ Ω m² along b, 20.2 at 5° from a and 31.5 at 5° from the normal to the ab plane, with a harmonic mean of 22.3.", "The remaining notes are on the crystal's structure and ground state.", "Another structure of this formula, one from OQMD in space group P4/mbm, lies 30 meV per atom below the crystal."]}, "run_times": {"this_property": ["r²SCAN single point with band energies, 5 runs (10 atoms, 288 k-points): from 10 s (bands at 348 k-points) to 25 s (bands at 907 k-points) on 16 vCPUs, summing to 76 s.", "BoltzTraP2, band interpolation and Boltzmann transport, 3 runs (10 atoms, 7 bands): from 4 s (134 irreducible k-points) to 8 s (907 irreducible k-points) on 4 vCPUs (AMD EPYC), summing to 16 s.", "Together these used 21 vCPU-minutes."]}}